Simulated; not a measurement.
{"formula": "PtIn6Ge2O9", "space_group": "Fm-3m", "property": "electric field gradients and quadrupole couplings", "method": {"name": "r²SCAN", "program": "dft", "known_error": "In our tests on 74 crystals, 83 quadrupole couplings of various elements lay typically 10% from the measured ones, and within 25% four times in five, though small ones can be far off."}, "notes": ["The gradients are for atoms at rest. Vzz is the tensor's principal value of largest size. A coupling is the size of eQVzz/h, for the isotope's tabulated quadrupole moment Q (Stone, IAEA, INDC(NDS)-0833, 2021). A site's number counts its element's sites in the structure's order.", "Spin–orbit coupling is left out, which can move the gradients at and beside Pt and In. In our tests it moved some heavy elements' by next to nothing, and Bi's in Bi₂Se₃ by over half.", "The remaining notes are on the crystal's structure and ground state.", "The gap of an oxide of Zn, Cd, In or tetravalent Sn in r²SCAN is often half the real one."], "values": {"sites": {"Pt": {"Vzz_1e21_V_per_m2": 0.0}, "In": {"Vzz_1e21_V_per_m2": -17.9, "asymmetry": 0.0, "Vzz_axis": "along ⟨100⟩ (towards a neighbouring O)", "isotope": "115In", "quadrupole_coupling_size_MHz": 335, "highest_NQR_line_MHz": 55.8}, "Ge": {"Vzz_1e21_V_per_m2": 0.0}, "O1": {"Vzz_1e21_V_per_m2": 0.0}, "O2": {"Vzz_1e21_V_per_m2": 7.08, "asymmetry": 0.0, "isotope": "17O", "quadrupole_coupling_size_MHz": 4.38, "highest_NQR_line_MHz": 1.32}}}, "structure": {"cell": {"a": 10.1}, "sites": [["Pt", "4a", 0, 0, 0], ["In", "24e", 0.2615, 0, 0], ["Ge", "8c", 0.25, 0.25, 0.25], ["O", "4b", 0.5, 0.5, 0.5], ["O", "32f", 0.3504, 0.3504, 0.3504]], "relaxed_in": "r²SCAN", "starting_structure": "a measured one from the Crystallography Open Database"}, "ground_state": {"method": "r²SCAN", "program": "dft", "energy_above_hull_meV_per_atom": 0, "magnetic_order": "none"}, "notes_on_the_results": {"notes": ["By Löwdin's projections, In's p orbital along the axis of Vzz holds 0.62 electrons, and the two across it 0.37 each on average. These counts move charge from anions to cations, so they compare only between sites with like neighbours, and to about 0.03 electron. They can explain a change of tens of percent in a gradient, but no smaller one."]}, "run_times": {"this_property": ["r²SCAN single point with electric field gradients (18 atoms, 6×6×6 k-mesh): 13 s on 4 vCPUs (Intel Xeon).", "r²SCAN single point (18 atoms, 6×6×6 k-mesh): 16 s on 4 vCPUs (Intel Xeon).", "Together these used 1.9 vCPU-minutes."]}}